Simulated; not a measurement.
{"formula": "Ti4TaRh5", "space_group": "P4/mmm", "property": "Bader charges", "method": {"name": "r²SCAN, with Bader's analysis of the density", "program": "our DFT code", "known_error": "In our tests on over 100 crystals, our DFT code's and VASP's mean charges of an element differed by 0.01 e in the median, and by about 0.3 e at most, in perchlorates, where our DFT code's match a calculation with all the electrons."}, "notes": ["Sites are numbered by element in the order of the structure's list, and are given only where an element's atoms differ by 0.05 e or more.", "A Bader charge is not an oxidation state: in a salt it's usually smaller, and in an alloy it also counts how the atoms share the space.", "Our own script averages the atoms' charges, and gives any maximum of the density on a bond between two like atoms of a non-metal or metalloid to those atoms.", "Electrons between the atoms, as in an electride, count as an atom's unless the density has a maximum there.", "The values leave out spin–orbit coupling."], "caution": "The crystal's structure or ground state is in some doubt; see the notes after the results.", "structure": {"cell": {"a": 2.932, "c": 17.34}, "sites": [["Ti", "2g", 0, 0, 0.2044], ["Ti", "2g", 0, 0, 0.4009], ["Ta", "1a", 0, 0, 0], ["Rh", "1d", 0.5, 0.5, 0.5], ["Rh", "2h", 0.5, 0.5, 0.1122], ["Rh", "2h", 0.5, 0.5, 0.2976]], "relaxed_in": "r²SCAN", "starting_structure": "a calculated one from the Alexandria database"}, "values": {"mean_charges_e": {"Ti": 1.43, "Ta": 1.05, "Rh": -1.36}, "charges_of_unlike_sites_e": {"Ti1": 1.47, "Ti2": 1.4, "Rh1": -1.4, "Rh2": -1.27, "Rh3": -1.42}, "mean_basin_volumes_Å3": {"Ti": 9.5, "Ta": 14.7, "Rh": 19.3}}, "ground_state": {"method": "r²SCAN", "program": "our DFT code", "energy_above_hull_meV_per_atom": 36, "magnetic_order": "antiferromagnetic", "kind_of_order_is_decided_in_this_method": false}, "notes_on_the_results": {"notes": ["The remaining notes are on the crystal's structure and ground state.", "The magnetic order is undecided, since the lowest states are too close to rank with confidence. DFT often gives a metal weak moments that the real one lacks, so this one's may not be real."]}, "run_times": {"this_property": ["Our DFT code, r²SCAN single point with Bader charges (10 atoms, 576 k-points, spin-polarised): 2.5 min on 4 vCPUs (AMD EPYC)."]}}